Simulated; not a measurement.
{"material": "amorphous SiO₂/largely crystalline HfO₂ with an oxide layer of 50% Mg and 50% Sc, at 10.9×10¹⁴ cations/cm²", "family": "thinner and thicker dipole layers between amorphous silica and largely crystalline hafnia", "design": {"dopant": "Sc", "codopant": "Mg", "share": 50, "cations": 12}, "added_cations_1e14_per_cm2": {"Mg": 5.44, "Sc": 5.44}, "method": "Learned potentials made this structure. NEP89 quenched the two films, and PET-MAD relaxed them, and then, with every mass set to 25 u, melted the middle of the stack at 5000 K, held it at 3200 K for 4.5 ps, cooled it to 1400 K in 9 ps and then to 100 K, and relaxed it. r²SCAN at 500 eV (PAW, Γ point, dipole correction) then relaxed it for up to 12 steps, towards 0.12 eV/Å. Atoms tagged 0 stayed where the potentials put them, and those tagged 2 moved as one body. The undoped stacks' and crystalline oxides' values were calculated beforehand in the DFT code, with the same PAW files. A threshold shift is the vacuum step of a blank, which is the same stack with a layer of HfO₂, less this stack's. The blank's layer has as many cations as this one. What HSE06 adds to the blank is taken from a blank with eight. No cell was tested for whether bonds still join the silica to the hafnia.", "check_against_measurements": "At this dose the method failed its check. With La, Al and Y, mean shifts from the blank were 0.37 V off, where predicting no shift gives 0.29, though the three came out in the measured order. From the stack with no layer, which wasn't the check's zero, they were 0.20 V off. The measured values were interpolated or scaled from other doses, and the other elements and quantities are unchecked at this one. Measured with Mg alone, in other stacks: −0.2 V (Ritzenthaler et al., ICICDT 2015) and −0.5 V (Sato et al., VLSI Symposium 2008), both at unknown doses. Measured with Sc alone, in other stacks: −0.05 V for a whole film of its oxide, with fixed charge taken out (Adachi et al., ECS Transactions 11(4), 157, 2007).", "limits": "There is no silicon channel, gate metal or fixed charge, and the layer was put at the interface by hand. The potentials have no explicit long-range electrostatics. PET-MAD's energies favour large dipoles more than r²SCAN's do, so it probably exaggerates differences between layers. The slab's free faces can set its gap. The melt's height is fixed by an assumed volume for each oxide, which the added thickness mostly repeats.", "note": "This is one small glass. Its step scatters from glass to glass by 0.6 to 1.2 V, depending on the layer, so only the mean of many is a prediction. A state's shares are as the DFT code divides it among the atoms, and another division would give other shares.", "zero_of_the_shifts": "The blank only adds HfO₂ to HfO₂, which should shift nothing, yet its vacuum step lies 0.41 ± 0.05 V from that of the stack with no layer, for an unknown cause. So the zero of these shifts is unsure by about that much, and those from the blank were mostly more negative than the measured ones.", "threshold_shift_of_all_cells_V": {"mean": -0.558, "standard_error": 0.078, "cells": 127, "mean_from_the_stack_with_no_layer": -0.146}, "r2SCAN": {"vacuum_step_hafnia_less_silica_eV": -0.597, "slab_gap_eV": 3.916, "highest_filled_state_shares": {"O": 0.96, "Si": 0.0, "Hf": 0.04, "Mg": 0.0, "Sc": 0.0}, "lowest_empty_state_shares": {"O": 0.44, "Si": 0.01, "Hf": 0.35, "Mg": 0.03, "Sc": 0.16}, "threshold_shift_V": -1.158, "largest_force_left_eV_per_angstrom": 0.09, "dopants": {"Mg": {"effective_coordination_number": 4.15, "oxygen_bond_angstrom": 2.019, "share_of_its_oxygens_on_Si": 0.36, "share_of_its_oxygens_on_Hf": 0.64}, "Sc": {"effective_coordination_number": 4.64, "oxygen_bond_angstrom": 2.069, "share_of_its_oxygens_on_Si": 0.46, "share_of_its_oxygens_on_Hf": 0.62}}, "Si_O_Si_bridges": 40, "oxygens_on_one_Si": 16, "O_O_bonds": 0}, "structure_from_the_learned_potentials": {"cell_angstrom": [10.5, 10.5, 29.0], "elements": "O Si O Si O O O O O O Si O Si O O O O Si O Si O O O Si O O Si O O O O Si Si Si O O Si O Si O O O O O O O Si Si Si O Si O Si Si O Si O O O O Si O Si Si O O O O O O Si O O Hf O O Hf Hf Hf Hf O Hf O O Hf O Hf Hf Hf Hf O Hf O O O Hf O O Hf Hf O O O O O O O O O O O Hf Hf O O O O O Hf O Hf Hf O Hf Hf O O O Hf O O O O O O O Hf O O O O O O O O O Mg Mg O Sc O O Sc O Sc O O O Mg Mg Sc Sc Sc O O Mg O O Mg O O", "tags": "011100111010010010100100011001100000111000110001110100000111101111111011211212222112122221111221122112222122121211212221211211122221121111121211111111111111111111111111111", "positions_angstrom": [[3.092, 1.121, 7.415], [0.991, 9.242, 10.139], [5.282, 6.103, 9.584], [7.235, 8.575, 11.038], [2.183, 6.984, 5.623], [3.866, 6.94, 7.664], [1.577, 1.999, 9.611], [10.199, 8.426, 9.519], [2.78, 1.074, 11.639], [9.058, 6.115, 8.333], [3.904, 1.847, 12.488], [5.565, 9.463, 7.256], [1.804, 0.98, 8.38], [0.328, 6.096, 10.367], [3.583, 2.873, 5.601], [0.832, 9.074, 6.262], [7.437, 4.753, 9.436], [8.568, 6.41, 6.822], [1.936, 9.961, 9.041], [7.041, 9.083, 7.818], [3.903, 4.361, 7.898], [7.792, 5.766, 14.584], [1.005, 6.893, 7.935], [4.42, 4.039, 6.383], [9.868, 6.897, 5.933], [8.46, 8.802, 12.115], [3.237, 2.35, 16.408], [9.535, 0.22, 5.254], [8.294, 2.97, 7.883], [3.296, 3.847, 15.797], [5.233, 2.264, 11.692], [8.001, 0.454, 5.787], [0.483, 0.132, 5.989], [3.167, 1.306, 5.81], [6.786, 10.088, 5.049], [8.024, 4.979, 6.2], [5.829, 10.074, 13.083], [9.414, 5.179, 12.645], [6.547, 5.616, 10.407], [7.524, 7.674, 7.064], [7.779, 2.079, 5.608], [0.487, 0.898, 7.435], [7.212, 8.924, 9.44], [0.603, 8.566, 16.152], [7.997, 10.326, 7.316], [5.934, 3.531, 6.59], [3.774, 6.914, 6.02], [8.39, 3.416, 9.444], [6.686, 2.982, 11.814], [1.874, 8.11, 10.966], [7.532, 3.424, 6.532], [6.185, 4.59, 11.612], [3.947, 5.738, 8.771], [5.308, 9.598, 5.659], [4.627, 8.132, 5.308], [0.841, 7.464, 6.411], [4.285, 0.281, 5.242], [9.865, 3.579, 9.895], [0.462, 10.497, 11.044], [4.495, 0.583, 13.378], [1.27, 1.432, 11.124], [4.343, 5.45, 5.556], [10.314, 6.861, 9.027], [1.838, 6.483, 10.953], [7.196, 6.912, 11.162], [2.591, 8.868, 14.788], [7.58, 2.48, 10.577], [2.809, 5.795, 9.88], [2.305, 1.305, 15.601], [1.712, 0.873, 5.177], [0.954, 8.855, 14.536], [0.596, 2.422, 12.211], [3.699, 3.069, 21.945], [6.172, 2.137, 17.529], [4.359, 8.92, 16.679], [8.9, 8.316, 23.899], [2.494, 7.972, 16.912], [10.196, 3.064, 23.527], [2.285, 8.317, 22.426], [4.948, 3.065, 23.529], [6.42, 10.065, 22.137], [7.463, 5.493, 16.619], [8.654, 9.08, 15.125], [8.949, 6.564, 21.941], [9.32, 2.0, 16.94], [8.899, 1.318, 23.899], [10.196, 6.564, 23.527], [10.198, 10.064, 23.528], [7.533, 1.315, 22.424], [2.699, 4.894, 14.054], [1.885, 8.293, 20.329], [8.898, 3.248, 19.891], [7.703, 4.808, 20.343], [8.948, 10.064, 21.942], [3.65, 8.318, 23.902], [9.165, 8.818, 17.009], [2.226, 9.615, 18.194], [3.65, 4.822, 23.903], [2.284, 4.818, 22.427], [1.256, 6.433, 19.66], [7.648, 8.348, 20.381], [0.841, 4.815, 23.949], [3.65, 1.318, 23.902], [8.9, 4.817, 23.9], [1.171, 6.567, 22.138], [5.186, 9.059, 19.572], [8.95, 3.065, 21.941], [6.093, 8.314, 23.947], [0.753, 4.538, 14.741], [6.422, 3.064, 22.138], [0.51, 10.273, 13.909], [4.948, 10.064, 23.528], [0.791, 9.831, 19.468], [10.074, 5.318, 19.636], [6.092, 1.315, 23.95], [6.959, 6.435, 18.439], [1.171, 3.065, 22.14], [1.171, 10.067, 22.139], [7.534, 4.815, 22.424], [5.496, 1.035, 19.038], [2.283, 1.316, 22.428], [5.578, 7.914, 18.0], [3.853, 6.836, 18.2], [7.533, 8.316, 22.424], [6.925, 10.141, 19.705], [2.194, 4.775, 20.225], [7.927, 1.362, 20.284], [3.699, 10.066, 21.944], [4.947, 6.564, 23.527], [6.42, 6.565, 22.137], [3.7, 6.568, 21.943], [7.916, 3.033, 18.206], [3.04, 2.668, 17.98], [0.842, 8.315, 23.951], [0.29, 7.627, 13.733], [9.076, 4.108, 16.276], [8.51, 6.633, 19.754], [1.372, 6.368, 17.691], [5.731, 6.6, 16.22], [0.842, 1.314, 23.951], [7.321, 9.223, 17.918], [6.092, 4.814, 23.949], [9.958, 0.09, 17.871], [2.057, 0.995, 20.199], [4.681, 1.553, 16.23], [9.723, 1.899, 14.92], [6.302, 4.977, 13.55], [0.121, 5.512, 16.412], [5.891, 9.287, 11.652], [8.909, 10.409, 13.751], [7.578, 1.18, 16.566], [7.326, 3.223, 13.287], [9.219, 3.916, 14.212], [10.077, 8.116, 19.139], [4.222, 5.306, 16.913], [1.9, 5.582, 12.272], [5.432, 9.057, 14.267], [4.546, 5.683, 13.689], [3.788, 10.41, 19.774], [4.638, 7.35, 14.714], [1.868, 2.902, 19.521], [3.982, 10.308, 15.28], [9.0, 6.982, 13.228], [9.062, 6.752, 16.986], [0.006, 2.684, 18.727], [1.053, 1.718, 14.122], [3.174, 2.998, 13.33], [5.891, 4.089, 16.944], [0.142, 4.299, 11.436], [7.117, 0.485, 13.253], [3.02, 6.416, 15.597]]}, "structure_after_r2SCAN": {"cell_angstrom": [10.5, 10.5, 29.0], "elements": "O Si O Si O O O O O O Si O Si O O O O Si O Si O O O Si O O Si O O O O Si Si Si O O Si O Si O O O O O O O Si Si Si O Si O Si Si O Si O O O O Si O Si Si O O O O O O Si O O Hf O O Hf Hf Hf Hf O Hf O O Hf O Hf Hf Hf Hf O Hf O O O Hf O O Hf Hf O O O O O O O O O O O Hf Hf O O O O O Hf O Hf Hf O Hf Hf O O O Hf O O O O O O O Hf O O O O O O O O O Mg Mg O Sc O O Sc O Sc O O O Mg Mg Sc Sc Sc O O Mg O O Mg O O", "tags": "011100111010010010100100011001100000111000110001110100000111101111111011211212222112122221111221122112222122121211212221211211122221121111121211111111111111111111111111111", "positions_angstrom": [[3.092, 1.121, 7.415], [0.945, 9.228, 10.128], [5.342, 6.029, 9.499], [7.124, 8.481, 11.034], [2.183, 6.984, 5.623], [3.866, 6.94, 7.664], [1.582, 1.992, 9.613], [10.162, 8.412, 9.493], [2.643, 0.925, 11.621], [9.058, 6.115, 8.333], [3.82, 1.675, 12.412], [5.565, 9.463, 7.256], [1.804, 0.98, 8.38], [0.297, 6.038, 10.319], [3.583, 2.873, 5.601], [0.832, 9.074, 6.262], [7.551, 4.719, 9.551], [8.568, 6.41, 6.822], [1.91, 9.949, 9.04], [7.041, 9.083, 7.818], [3.903, 4.361, 7.898], [7.556, 5.482, 14.547], [1.005, 6.893, 7.935], [4.42, 4.039, 6.383], [9.868, 6.897, 5.933], [8.324, 8.719, 12.116], [3.019, 2.084, 16.311], [9.535, 0.22, 5.254], [8.294, 2.97, 7.883], [3.109, 3.566, 15.683], [5.148, 1.991, 11.551], [8.001, 0.454, 5.787], [0.483, 0.132, 5.989], [3.167, 1.306, 5.81], [6.786, 10.088, 5.049], [8.024, 4.979, 6.2], [5.631, 9.884, 13.057], [9.192, 5.018, 12.594], [6.512, 5.504, 10.43], [7.524, 7.674, 7.064], [7.779, 2.079, 5.608], [0.487, 0.898, 7.435], [7.174, 8.852, 9.438], [0.349, 8.226, 16.089], [7.997, 10.326, 7.316], [5.934, 3.531, 6.59], [3.774, 6.914, 6.02], [8.396, 3.32, 9.467], [6.543, 2.805, 11.703], [1.791, 8.073, 10.976], [7.532, 3.424, 6.532], [6.001, 4.41, 11.52], [3.947, 5.738, 8.771], [5.308, 9.598, 5.659], [4.627, 8.132, 5.308], [0.841, 7.464, 6.411], [4.285, 0.281, 5.242], [9.864, 3.398, 9.962], [0.345, 10.481, 10.981], [4.322, 0.405, 13.346], [1.172, 1.399, 11.096], [4.343, 5.45, 5.556], [10.305, 6.858, 9.013], [1.779, 6.438, 10.95], [7.076, 6.811, 11.239], [2.343, 8.598, 14.738], [7.491, 2.353, 10.487], [2.844, 5.822, 9.917], [2.085, 1.064, 15.478], [1.712, 0.873, 5.177], [0.71, 8.562, 14.484], [0.527, 2.344, 12.241], [3.415, 2.73, 21.867], [5.937, 1.814, 17.496], [4.13, 8.583, 16.577], [8.616, 7.976, 23.822], [2.246, 7.665, 16.858], [9.913, 2.725, 23.45], [2.001, 7.977, 22.349], [4.665, 2.725, 23.451], [6.136, 9.725, 22.059], [7.209, 5.159, 16.574], [8.406, 8.701, 15.07], [8.665, 6.224, 21.864], [9.069, 1.696, 16.884], [8.615, 0.978, 23.821], [9.912, 6.224, 23.449], [9.914, 9.724, 23.45], [7.25, 0.975, 22.346], [2.521, 4.685, 13.987], [1.619, 7.965, 20.251], [8.654, 2.946, 19.823], [7.434, 4.474, 20.27], [8.665, 9.724, 21.864], [3.367, 7.978, 23.825], [8.915, 8.483, 16.972], [1.988, 9.305, 18.125], [3.366, 4.482, 23.826], [2.0, 4.478, 22.35], [0.988, 6.105, 19.604], [7.364, 8.0, 20.305], [0.557, 4.476, 23.872], [3.366, 0.978, 23.824], [8.616, 4.477, 23.822], [0.888, 6.227, 22.061], [4.921, 8.734, 19.504], [8.666, 2.726, 21.863], [5.809, 7.974, 23.87], [0.537, 4.294, 14.661], [6.138, 2.725, 22.061], [0.253, 9.988, 13.89], [4.664, 9.724, 23.451], [0.542, 9.508, 19.394], [9.804, 4.978, 19.568], [5.808, 0.975, 23.872], [6.666, 6.086, 18.392], [0.887, 2.726, 22.062], [0.887, 9.727, 22.062], [7.251, 4.475, 22.346], [5.229, 0.704, 18.981], [2.0, 0.977, 22.35], [5.325, 7.585, 17.946], [3.593, 6.522, 18.146], [7.25, 7.976, 22.346], [6.664, 9.804, 19.652], [1.919, 4.445, 20.157], [7.657, 1.034, 20.192], [3.415, 9.727, 21.866], [4.664, 6.225, 23.45], [6.136, 6.225, 22.059], [3.416, 6.228, 21.866], [7.678, 2.732, 18.137], [2.781, 2.423, 17.875], [0.558, 7.976, 23.874], [0.07, 7.35, 13.649], [8.844, 3.803, 16.203], [8.235, 6.3, 19.676], [1.118, 6.056, 17.642], [5.494, 6.276, 16.171], [0.558, 0.975, 23.874], [7.069, 8.887, 17.858], [5.808, 4.474, 23.872], [9.714, -0.24, 17.798], [1.789, 0.667, 20.123], [4.441, 1.246, 16.192], [9.452, 1.608, 14.851], [6.045, 4.736, 13.504], [-0.127, 5.209, 16.364], [5.745, 9.153, 11.6], [8.663, 10.17, 13.81], [7.337, 0.851, 16.525], [7.138, 3.021, 13.192], [9.005, 3.702, 14.126], [9.815, 7.804, 19.07], [3.978, 4.988, 16.878], [1.758, 5.469, 12.225], [5.195, 8.826, 14.189], [4.336, 5.531, 13.617], [3.526, 10.072, 19.704], [4.416, 7.129, 14.718], [1.624, 2.581, 19.449], [3.744, 10.023, 15.209], [8.733, 6.808, 13.211], [8.795, 6.415, 16.996], [-0.235, 2.368, 18.652], [0.769, 1.414, 14.074], [3.215, 2.922, 13.186], [5.639, 3.761, 16.901], [0.076, 4.264, 11.476], [6.905, 0.288, 13.301], [2.79, 6.127, 15.555]]}, "run_times": ["melt and quench of 2 cells with the learned potential PET-MAD, 64 runs (171 atoms): 2,186 to 6,576 s each on 4 vCPUs (AMD EPYC, Intel Xeon).", "r²SCAN relaxation, 127 runs (171 atoms): 106 to 808 s each on 16 vCPUs (AMD EPYC, Intel Xeon).", "HSE06 single point, 4 runs (171 atoms): 643 to 748 s each on 16 vCPUs (AMD EPYC)."]}